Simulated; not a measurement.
{"material": "CuZn(110) on Y₂SiO₅(−111) (X2 oxyorthosilicate structure)", "family": "metal films on oxides and halides", "design": {"metal": "CuZn(110)", "substrate": "Y2SiO5(-111)"}, "interface": "CuZn(110) on Y₂SiO₅(−111) (X2 oxyorthosilicate structure)", "metal_structure": "caesium chloride", "model": "A clean film on a clean face, at 0 K. It is strained to a common cell with at least six of its atoms to a layer, and never to a smaller one or a multiple of that, even where the two lattices match, so it usually meets the face at many different sites. The work of adhesion is the work to part them, or twice the metal's surface energy if that is less. The contact angle follows from it by the Young–Dupré equation.", "method": "r²SCAN+rVV10 with PAW at 450 eV, in the DFT code. The learned potential PET-MAD searched for the face's reconstruction and the film's placing, and DFT relaxed the lowest that it found, with the ceramic's lower half held and the film's outer layers rigid. There is no dipole correction. Each material's crystal and surface energy, and an insulator's band edges, were calculated once beforehand, and aren't among this design's timed runs.", "check_against_measurements": {"summary": "The work of adhesion was compared with published wetting, mostly read at second hand (Harding 1970, Ogino 1973, Li 1992, Gladkikh 2015, and others). Nearly all is of liquid drops, whose works were divided by 0.78, the median ratio of the liquids' measured tensions to the calculated surface energies. On 46 pairs, changes were 0.73 J/m² off, against 0.84 for predicting none, but changes of substrate alone were no better than predicting none, and Fe, Co and Ni on silica came out about 1 J/m² too low. So the least change is supported only for a change of metal. A single contact angle, fitted to all pairs, does better, at 0.60. Pairs that reacted in the laboratory were left out, though some are allowed here, such as Ti on MgO. The angle was not scored, and the height and the barrier are unchecked. Three pairs that were found later, on Y₂O₃ and BaTiO₃, were missed by 0.4 to 0.6 J/m², and leave those figures nearly as they are. Only 16 of the listed crystals were compared, so the rest are unchecked, as are films of Sb, Bi and compounds.", "properties": {"work of adhesion": {"bar": "missed, with an error in a change of 0.73 J/m² where at most 0.45 was allowed, and 73% of signs right where 80% were needed", "least_change_taken_as_resolved": "0.8 J/m²"}}, "failed": {"a work of adhesion's change between two substrates": "an error in a change of 0.68 J/m², against a bar of 0.45 and 0.60 for predicting no change"}}, "known_limit": "The work to part is the strained film's, while the metal's surface energy is the unstrained one. The contact angle, the cap on the work of adhesion and any interface energy therefore mix the two, and may be biased where the strain changes the film's area by over 5%, as it does in this cell. The size of that bias wasn't calculated.", "warnings": ["To fit the cell, the film is strained by over 7% in one direction, far more than a thick film would hold. The work to part is that strained film's, while the metal's surface energy, which sets the contact angle and caps the work of adhesion, is the unstrained one.", "The film is perfectly ordered, and none of its elements is let gather at a face. Its contact angle is only formal."], "work_of_adhesion_J_per_m2": 1.0, "work_to_part_J_per_m2": 1.0, "work_to_part_before_sides_relax_J_per_m2": 1.33, "work_to_part_by_PET_MAD_J_per_m2": 0.76, "given_back_as_sides_relax_J_per_m2": {"film": 0.1, "ceramic": 0.23}, "contact_angle_degrees": 112, "metal_surface_energy_J_per_m2": 1.61, "ceramic_surface_energy_mean_of_both_faces_J_per_m2": 1.4, "first_layer_above_highest_ceramic_atom_angstrom": 2.04, "first_layer_to_nearest_ceramic_atom": {"Cu–O": {"least_angstrom": 1.99, "mean_angstrom": 3.08, "film_atoms": 6, "film_atoms_near_the_least": 1, "near_means_within_angstrom": 0.35}, "Cu–Y": {"least_angstrom": 2.83, "mean_angstrom": 3.43, "film_atoms": 6, "film_atoms_near_the_least": 1, "near_means_within_angstrom": 0.35}, "Cu–Si": {"least_angstrom": 3.25, "mean_angstrom": 4.54, "film_atoms": 6, "film_atoms_near_the_least": 1, "near_means_within_angstrom": 0.35}, "Zn–O": {"least_angstrom": 1.98, "mean_angstrom": 2.94, "film_atoms": 6, "film_atoms_near_the_least": 2, "near_means_within_angstrom": 0.35}, "Zn–Y": {"least_angstrom": 2.99, "mean_angstrom": 3.64, "film_atoms": 6, "film_atoms_near_the_least": 2, "near_means_within_angstrom": 0.35}, "Zn–Si": {"least_angstrom": 3.11, "mean_angstrom": 4.24, "film_atoms": 6, "film_atoms_near_the_least": 1, "near_means_within_angstrom": 0.35}}, "in_the_top_angstrom_of_a_cell_of_the_bare_face": "4 O and 2 Y", "area_angstrom2": 75.7, "film_principal_strains": [0.0941, -0.0342], "angle_as_laid_between_film_shortest_in_plane_bond_and_face_shortest_repeat_degrees": 38.4, "k_mesh": [3, 3, 1], "electron_barrier_with_HSE06_edges_eV": 2.84, "ceramic_HSE06_gap_on_its_mesh_eV": 6.59, "barrier_range_over_the_middle_atoms_eV": 0.64, "barrier_definition": "The bulk's HSE06 conduction edge, lined up on the electrostatic potential at the slab's middle atoms, less the slab's r²SCAN+rVV10 Fermi level. The range is the span of those atoms' line-ups. That span is between single sites of a thin, relaxed slab, and isn't the mean's error. In 173 test designs the innermost atoms alone moved the mean by at most about 0.25 eV.", "bulk_HSE06_and_r2SCAN_edges_seconds_on_16_CPUs": 223, "crystals": ["Y₂SiO₅ is indexed in C2/c, with a = 14.403 Å, b = 6.693 Å, c = 10.373 Å, β = 122.2°, as DFT relaxed it. It started from the Crystallography Open Database's entry 1542007, which PET-MAD relaxed first.", "CuZn is indexed in Pm-3m, with a = 2.906 Å, as DFT relaxed it. It started from the Crystallography Open Database's entry 9008814, which PET-MAD relaxed first."], "structure_relaxed_by_PET_MAD": {"cell_angstrom": [[0.085, 7.94, 0.0], [-9.538, 0.0, 0.0], [0.0, 0.0, 29.704]], "elements": ["O", "O", "Y", "O", "O", "Y", "O", "Si", "O", "Y", "Y", "O", "O", "O", "Si", "O", "O", "Si", "O", "O", "O", "Y", "Y", "O", "Si", "O", "Y", "O", "O", "Y", "O", "O", "O", "O", "Y", "O", "O", "Y", "O", "Si", "O", "Y", "Y", "O", "O", "O", "Si", "O", "O", "Si", "O", "O", "O", "Y", "Y", "O", "Si", "O", "Y", "O", "O", "Y", "O", "O", "Zn", "Zn", "Zn", "Zn", "Zn", "Zn", "Cu", "Cu", "Cu", "Cu", "Cu", "Cu", "Zn", "Zn", "Zn", "Zn", "Zn", "Zn", "Cu", "Cu", "Cu", "Cu", "Cu", "Cu", "Zn", "Zn", "Zn", "Zn", "Zn", "Zn", "Cu", "Cu", "Cu", "Cu", "Cu", "Cu", "Zn", "Zn", "Zn", "Zn", "Zn", "Zn", "Cu", "Cu", "Cu", "Cu", "Cu", "Cu"], "positions_angstrom": [[-7.999, 5.93, 5.5], [-3.49, 0.671, 5.676], [-0.515, 5.414, 5.823], [-5.55, 6.91, 6.27], [-6.074, 1.439, 6.547], [-7.879, 0.114, 6.346], [-2.186, 4.026, 6.318], [-4.835, 0.364, 6.511], [-0.557, 7.296, 6.732], [-6.557, 5.156, 7.059], [-1.949, 1.122, 7.151], [-9.173, 1.95, 7.126], [-9.205, 4.611, 7.642], [-4.619, 4.204, 7.642], [-2.986, 4.218, 7.715], [-4.214, 0.438, 8.06], [-7.638, 6.921, 8.176], [-8.74, 3.122, 8.179], [-7.147, 3.366, 8.405], [-2.71, 2.829, 8.592], [-2.463, 5.534, 8.537], [-0.366, 6.321, 9.042], [-5.153, 2.339, 9.008], [-1.608, 0.215, 9.237], [-7.025, 7.272, 9.664], [-9.395, 2.911, 9.652], [-3.55, 7.168, 9.814], [-5.685, 6.387, 9.869], [-6.86, 0.904, 9.85], [-1.734, 2.018, 10.497], [-8.217, 6.623, 10.564], [-3.86, 1.212, 10.728], [-5.643, 3.332, 10.985], [-1.226, 5.753, 11.117], [-7.754, 2.48, 11.147], [-2.689, 3.583, 11.853], [-3.731, 6.076, 11.907], [-5.881, 5.297, 11.901], [-0.107, 1.523, 12.004], [-2.405, 5.143, 12.063], [-7.881, 4.261, 12.458], [-4.364, 2.189, 12.662], [-9.064, 6.073, 12.655], [-6.964, 6.938, 13.164], [-6.733, 1.703, 13.039], [-2.372, 1.169, 13.349], [-0.757, 1.339, 13.476], [-1.821, 5.441, 13.575], [-5.335, 4.14, 13.764], [-6.491, 0.324, 13.932], [-4.864, 0.327, 14.041], [-0.275, 7.785, 14.015], [-0.227, 2.509, 14.479], [-7.548, 3.326, 14.55], [-2.874, 7.227, 14.576], [-8.778, 5.158, 14.914], [-4.667, 4.238, 15.278], [-7.315, 0.624, 15.294], [-1.339, 4.219, 15.444], [-3.34, 3.323, 15.204], [-4.27, 5.762, 15.73], [-8.827, 7.108, 15.836], [-5.927, 3.664, 16.162], [-1.454, 6.417, 16.116], [-1.155, 9.858, 18.073], [-1.272, 13.98, 18.066], [-4.434, 9.91, 18.14], [-4.374, 13.994, 17.77], [-7.782, 9.907, 18.15], [-7.582, 13.854, 18.359], [0.245, 11.915, 18.278], [0.362, 7.93, 18.529], [-2.664, 11.823, 18.338], [-2.918, 8.033, 18.31], [-6.103, 11.837, 18.132], [-6.117, 7.946, 18.297], [-1.238, 11.906, 20.275], [-1.361, 7.901, 20.232], [-4.435, 11.841, 20.112], [-4.48, 7.961, 20.218], [-7.586, 11.928, 20.166], [-7.571, 7.874, 20.301], [0.315, 9.898, 20.255], [0.285, 13.878, 20.192], [-2.819, 9.926, 20.17], [-2.923, 13.865, 19.974], [-6.08, 9.924, 20.084], [-5.807, 13.847, 20.038], [-1.266, 9.908, 22.149], [-1.224, 13.878, 22.149], [-4.446, 9.908, 22.149], [-4.403, 13.878, 22.149], [-7.625, 9.908, 22.149], [-7.582, 13.878, 22.149], [0.344, 11.893, 22.149], [0.302, 7.923, 22.149], [-2.835, 11.893, 22.149], [-2.877, 7.923, 22.149], [-6.014, 11.893, 22.149], [-6.056, 7.923, 22.149], [-1.245, 11.893, 24.204], [-1.288, 7.923, 24.204], [-4.424, 11.893, 24.204], [-4.467, 7.923, 24.204], [-7.604, 11.893, 24.204], [-7.646, 7.923, 24.204], [0.323, 9.908, 24.204], [0.366, 13.878, 24.204], [-2.856, 9.908, 24.204], [-2.814, 13.878, 24.204], [-6.035, 9.908, 24.204], [-5.993, 13.878, 24.204]]}, "structure_relaxed_by_DFT": {"cell_angstrom": [[0.085, 7.94, 0.0], [-9.538, 0.0, 0.0], [0.0, 0.0, 29.704]], "elements": ["O", "O", "Y", "O", "O", "Y", "O", "Si", "O", "Y", "Y", "O", "O", "O", "Si", "O", "O", "Si", "O", "O", "O", "Y", "Y", "O", "Si", "O", "Y", "O", "O", "Y", "O", "O", "O", "O", "Y", "O", "O", "Y", "O", "Si", "O", "Y", "Y", "O", "O", "O", "Si", "O", "O", "Si", "O", "O", "O", "Y", "Y", "O", "Si", "O", "Y", "O", "O", "Y", "O", "O", "Zn", "Zn", "Zn", "Zn", "Zn", "Zn", "Cu", "Cu", "Cu", "Cu", "Cu", "Cu", "Zn", "Zn", "Zn", "Zn", "Zn", "Zn", "Cu", "Cu", "Cu", "Cu", "Cu", "Cu", "Zn", "Zn", "Zn", "Zn", "Zn", "Zn", "Cu", "Cu", "Cu", "Cu", "Cu", "Cu", "Zn", "Zn", "Zn", "Zn", "Zn", "Zn", "Cu", "Cu", "Cu", "Cu", "Cu", "Cu"], "positions_angstrom": [[-7.999, 5.93, 5.5], [-3.49, 0.671, 5.676], [-0.515, 5.414, 5.823], [-5.55, 6.91, 6.27], [-6.074, 1.439, 6.547], [-7.879, 0.114, 6.346], [-2.186, 4.026, 6.318], [-4.835, 0.364, 6.511], [-0.557, 7.296, 6.732], [-6.557, 5.156, 7.059], [-1.949, 1.122, 7.151], [-9.173, 1.95, 7.126], [-9.205, 4.611, 7.642], [-4.619, 4.204, 7.642], [-2.986, 4.218, 7.715], [-4.214, 0.438, 8.06], [-7.638, 6.921, 8.176], [-8.74, 3.122, 8.179], [-7.147, 3.366, 8.405], [-2.71, 2.829, 8.592], [-2.463, 5.534, 8.537], [-0.366, 6.321, 9.042], [-5.153, 2.339, 9.008], [-1.608, 0.215, 9.237], [-7.025, 7.272, 9.664], [-9.395, 2.911, 9.652], [-3.55, 7.168, 9.814], [-5.685, 6.387, 9.869], [-6.86, 0.904, 9.85], [-1.734, 2.018, 10.497], [-8.217, 6.623, 10.564], [-3.86, 1.212, 10.728], [-5.638, 3.334, 10.965], [-1.218, 5.753, 11.108], [-7.747, 2.483, 11.147], [-2.667, 3.585, 11.857], [-3.743, 6.051, 11.847], [-5.889, 5.295, 11.889], [-0.097, 1.494, 11.98], [-2.408, 5.154, 12.055], [-7.878, 4.263, 12.437], [-4.345, 2.198, 12.668], [-9.066, 6.077, 12.65], [-6.969, 6.936, 13.178], [-6.71, 1.702, 13.012], [-2.361, 1.165, 13.332], [-0.746, 1.327, 13.456], [-1.843, 5.483, 13.566], [-5.33, 4.147, 13.734], [-6.478, 0.331, 13.917], [-4.852, 0.316, 14.021], [-0.266, 7.785, 14.024], [-0.216, 2.516, 14.433], [-7.543, 3.313, 14.535], [-2.854, 7.267, 14.642], [-8.773, 5.142, 14.865], [-4.658, 4.241, 15.244], [-7.302, 0.666, 15.275], [-1.339, 4.218, 15.399], [-3.342, 3.31, 15.153], [-4.236, 5.75, 15.718], [-8.765, 7.082, 15.81], [-5.926, 3.675, 16.115], [-1.404, 6.391, 16.133], [-1.138, 9.838, 18.051], [-1.26, 13.948, 18.071], [-4.422, 9.89, 18.094], [-4.366, 13.942, 17.797], [-7.792, 9.876, 18.125], [-7.576, 13.843, 18.324], [0.273, 11.901, 18.257], [0.366, 7.904, 18.491], [-2.657, 11.791, 18.302], [-2.919, 8.024, 18.27], [-6.128, 11.813, 18.071], [-6.093, 7.926, 18.242], [-1.219, 11.907, 20.216], [-1.36, 7.885, 20.166], [-4.448, 11.832, 20.033], [-4.476, 7.953, 20.165], [-7.575, 11.906, 20.121], [-7.563, 7.879, 20.243], [0.312, 9.889, 20.214], [0.31, 13.874, 20.164], [-2.812, 9.927, 20.139], [-2.914, 13.843, 19.964], [-6.073, 9.908, 20.03], [-5.835, 13.846, 20.034], [-1.26, 9.902, 22.082], [-1.218, 13.872, 22.082], [-4.439, 9.902, 22.082], [-4.397, 13.872, 22.082], [-7.618, 9.902, 22.082], [-7.576, 13.872, 22.082], [0.351, 11.887, 22.082], [0.308, 7.916, 22.082], [-2.828, 11.887, 22.082], [-2.871, 7.916, 22.082], [-6.008, 11.887, 22.082], [-6.05, 7.916, 22.082], [-1.239, 11.887, 24.138], [-1.281, 7.916, 24.138], [-4.418, 11.887, 24.138], [-4.46, 7.916, 24.138], [-7.597, 11.887, 24.138], [-7.64, 7.916, 24.138], [0.33, 9.902, 24.138], [0.372, 13.872, 24.138], [-2.85, 9.902, 24.138], [-2.807, 13.872, 24.138], [-6.029, 9.902, 24.138], [-5.986, 13.872, 24.138]]}, "run_times": ["search of a film's placings with PET-MAD (112 atoms): 90 s on 16 vCPUs (AMD EPYC).", "r²SCAN+rVV10 relaxation of a slab, 5 runs (48 to 112 atoms): 51 to 454 s each on 16 vCPUs (AMD EPYC, Intel Xeon).", "r²SCAN+rVV10 levels of a slab (112 atoms): 61 s on 16 vCPUs (AMD EPYC)."]}